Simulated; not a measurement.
{"formula": "Y2Pd6P", "space_group": "Fm-3m", "property": "plasma frequency and Fermi velocity", "method": {"name": "r²SCAN", "program": "The DFT code and BoltzTraP2 26.3.1", "known_error": "In our tests on 28 metals, its plasma frequencies missed the measured ones by 13% in the median and were mostly too high, most of all in the magnets Fe and FeSn, at 1.7 and 2.6 times the measured."}, "notes": ["BoltzTraP2 interpolated the bands from 328 irreducible k-points. The sums over the Fermi surface are at 300 K, without spin–orbit coupling. The plasma frequency is Drude's, unscreened. All electrons are taken to have one mean free path λ, which isn't calculated. Correlations that make electrons heavier are left out."], "structure": {"cell": {"a": 8.575}, "sites": [["Y", "8c", 0.25, 0.25, 0.25], ["Pd", "24e", 0.2676, 0, 0], ["P", "4a", 0, 0, 0]], "relaxed_in": "r²SCAN", "starting_structure": "a calculated one from the Alexandria database"}, "values": {"plasma_frequency_eV": 3.65, "rms_fermi_velocity_1e5_m_per_s": 4.86, "resistivity_times_mean_free_path_1e-16_ohm_m2": 20.5}, "ground_state": {"method": "r²SCAN", "program": "dft", "energy_above_hull_meV_per_atom": 62, "magnetic_order": "none"}, "notes_on_the_results": {"notes": ["On their own k-mesh, these sums have 0.38 states per eV and atom at the Fermi level."]}, "run_times": {"this_property": ["r²SCAN single point with band energies, 3 runs (9 atoms, 7×7×7 k-mesh): from 11 s (bands at 29 k-points) to 18 s (bands at 120 k-points) on 4 vCPUs (AMD EPYC), summing to 42 s.", "r²SCAN single point with band energies, 4 runs (9 atoms, 7×7×7 k-mesh): from 8 s to 14 s (both of those: bands at 320 k-points) on 16 vCPUs (AMD EPYC), summing to 43 s.", "BoltzTraP2, band interpolation and Boltzmann transport, 4 runs (9 atoms, 3 bands): from 6 s (56 irreducible k-points) to 12 s (328 irreducible k-points) on 4 vCPUs (AMD EPYC), summing to 36 s.", "Together these used 17 vCPU-minutes."]}}